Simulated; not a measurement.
{"formula": "Rb3AlCl6", "space_group": "P2_1/c", "property": "refractive index and optical absorption", "method": {"name": "r²SCAN+rVV10 by independent particles, moved to HSE06's gap, without excitons, local fields, phonons or spin–orbit coupling", "program": "dft", "known_error": "In our tests on 54 crystals with direct gaps over 1.2 eV, it missed the refractive index measured below the gap by 3% on average, while Abbe numbers were about a quarter too high, and absorption near the edge was often only half the measured."}, "notes": ["The onsets rest on HSE06's gap, which is too narrow in such halides, and leave out excitons, which lower a real edge and so take back part of that error. In our tests on five, that gap lay from 1.5 eV under the measured edge of absorption to 0.3 above it.", "The remaining notes are on the crystal's structure and ground state.", "The gap of a halide in r²SCAN+rVV10 is typically 25 to 35% too narrow, by our tests."], "values": {"refractive_index_at_long_wavelengths": 1.62, "electronic_permittivity": 2.63, "refractive_index_at_589_nm": 1.64, "birefringence_at_long_wavelengths": 0.003, "birefringence_at_589_nm": 0.003, "abbe_number": 51, "onset_of_direct_absorption_at_1_per_μm_eV": 6.58, "onset_above_band_gap_eV": 0.36, "onset_of_direct_absorption_at_10_per_μm_eV": 7.02, "direct_absorption_at_589_nm_per_μm": 0, "efficiency_of_an_ideal_solar_cell_0.5_μm_thick_by_direct_absorption_percent": 0.0}, "structure": {"cell": {"a": 7.296, "b": 7.681, "c": 12.832, "beta": 124.59}, "sites": [["Rb", "2a", 0, 0, 0], ["Rb", "4e", 0.2742, 0.0666, 0.7529], ["Al", "2d", 0.5, 0, 0.5], ["Cl", "4e", 0.2045, 0.0214, 0.2881], ["Cl", "4e", 0.2752, 0.662, 0.0401], ["Cl", "4e", 0.3869, 0.2408, 0.0452]], "relaxed_in": "r²SCAN+rVV10", "starting_structure": "a calculated one from the Alexandria database"}, "ground_state": {"method": "r²SCAN+rVV10", "program": "dft", "energy_above_hull_meV_per_atom": 26, "magnetic_order": "none"}, "notes_on_the_results": {"notes": ["Every transition is moved up by 0.75 eV, which makes the least direct gap 6.31 eV, as in HSE06. The band gap in HSE06 is 6.21 eV, and without phonons nothing is absorbed between the two.", "The transition across r²SCAN+rVV10's least direct gap, at Γ, is forbidden or nearly so: its Kane energy 2|p|²/m is under 0.01 eV. The first transition at that point whose mean Kane energy is 1 eV or more lies 0.27 eV higher.", "The polarisations' onsets lie close together: their spread, from where one reaches 1 per μm to where all do, is 0.02 eV.", "Up to 13 eV, the mean ε₂, smoothed by 0.1 eV, has peaks of 0.92 at 7.4 eV, 6.2 at 9.6 eV and 3.4 at 11.9 eV."]}, "run_times": {"this_property": ["HSE06 single point with band energies (20 atoms, 8 k-points, bands at 5 k-points): 33 s on 16 vCPUs (Intel Xeon).", "r²SCAN+rVV10 single point with independent-particle optics (20 atoms, 36 k-points, 185 bands, k·p interpolation between the k-points): 40 s on 16 vCPUs (Intel Xeon).", "r²SCAN+rVV10 single point with independent-particle optics (20 atoms, 36 k-points, 1 k-point for the optics, 65 empty bands): 17 s on 16 vCPUs (Intel Xeon).", "Together these used 24 vCPU-minutes."]}}